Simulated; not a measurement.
{"formula": "ScAu2Zn", "space_group": "P4/mmm", "property": "orbital make-up of the electronic states", "method": {"name": "r²SCAN, with Löwdin's projections of the states", "program": "our DFT code", "known_error": "In our tests on 61 crystals, our DFT code and VASP agreed within 0.05 eV on a centre and 1 point on a share nine times in ten, but another choice of orbitals often changes a share by 10 to 60% of itself, and typically moves a centre by 0.1 eV, or by 0.3 for an early metal's d and 0.7 for a metal's p."}, "notes": ["Our DFT code projects the states on free atoms' orbitals, made orthogonal by Löwdin's method, and our own script averages over energy, so counts and shares are approximate.", "A shell's centre is the mean energy of the middle 80% of its filled states, over all its element's atoms, and its marks are the means around their 10% and 90% points. Its count includes its share of the bonds, so a formally empty shell has one too.", "In our tests against measurement (in arXiv:1505.05245 and arXiv:2007.11150), r²SCAN put the d states of Zn and Cd 1.6 to 3.2 eV too high.", "Energies are from the Fermi level, and states are counted down to −12 eV, or −17 for Sc 3d and Zn 3d. A shell may have gaps between its marks, so its centre is a mean and needn't be a level. Weight in a distant band can pull a mark far out, and the centre too.", "Densities of states are of both spins, and are converged to about 5%, except beside narrow peaks and in dips. Those at the Fermi level are averaged over about 0.1 eV, so beside a steep edge they take in its tail.", "The d shell of Sc is wide enough to take in part of the neighbours' states, so its weight in the filled states and at the Fermi level can be too high.", "These states are calculated without spin–orbit coupling, which would split Au 5d."], "caution": "Some of these results are doubtful; see the notes after them.", "structure": {"cell": {"a": 3.233, "c": 6.673}, "sites": [["Sc", "1a", 0, 0, 0], ["Au", "2h", 0.5, 0.5, 0.2668], ["Zn", "1b", 0, 0, 0.5]], "relaxed_in": "r²SCAN", "starting_structure": "a calculated one from the Alexandria database"}, "values": {"filled_shells": {"Sc 3d": {"electrons_per_atom": 1.9, "centre_eV": -2.63, "lower_mark_eV": -5.9, "upper_mark_eV": -0.3}, "Au 5d": {"electrons_per_atom": 9.7, "centre_eV": -5.14, "lower_mark_eV": -6.5, "upper_mark_eV": -3.9}, "Zn 3d": {"electrons_per_atom": 10.0, "centre_eV": -7.8, "lower_mark_eV": -8.1, "upper_mark_eV": -6.8}}, "states_at_the_fermi_level_per_eV_per_atom": 0.4, "mean_states_per_eV_per_atom_in_ranges_from_the_fermi_level": {"−1.5 to 0 eV": 0.36, "−0.3 to 0 eV": 0.39, "0 to 0.3 eV": 0.4, "0 to 1.5 eV": 0.61}, "shares_at_the_fermi_level_percent": {"Sc 3d": 45, "Au 5d": 8, "the rest": 47}, "states_at_the_fermi_level_per_eV_per_atom_of_its_element": {"Sc 3d": 0.72, "Au 5d": 0.063, "Zn 3d": 0.005}}, "ground_state": {"method": "r²SCAN", "program": "our DFT code", "energy_above_hull_meV_per_atom": 77, "magnetic_order": "none"}, "notes_on_the_results": {"notes": ["Within 1.5 eV of the Fermi level the density of states, per eV and atom and averaged over about 0.1 eV, is highest (0.85) at +0.80 eV. Within 1.5 eV of the Fermi level it is lowest (0.32) at the lower end of that range.", "The rest of the states lies in shells that aren't named, such as most elements' outer s, or in no orbital, as between the atoms. At the Fermi level it is so large that the named shells are a poor description. Most metals' empty p shells aren't projected on, so their neighbours' counts and shares take in part of that weight.", "The remaining notes are on the crystal's structure and ground state.", "Another structure of this formula, one from the Materials Project in space group Fm-3m, lies 47 meV per atom below the crystal."]}, "run_times": {"this_property": ["Our DFT code, r²SCAN single point with density of states (4 atoms, 726 k-points, 4,000-point k-mesh for the density of states): 54 s on 4 vCPUs (Intel Xeon)."]}}